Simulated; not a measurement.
{"formula": "AsS", "space_group": "Pbcn", "property": "effective masses", "method": {"name": "r²SCAN+rVV10 without spin–orbit coupling or phonons, as the bare bands' conductivity masses, averaged over each edge's carriers at 300 K", "program": "The DFT code and BoltzTraP2 26.3.1", "known_error": "In our tests against HSE06 with spin–orbit coupling, r²SCAN's mean masses were 8% off for the electrons of 12 semiconductors and 13% off for the holes of nine, which were mostly too light."}, "notes": ["The layers lie in the ac plane.", "A carrier's mass is the harmonic mean over directions.", "The distance to the next band is the least at one k-point, among the states within 0.1 eV of the edge.", "Coordinates of k are in the reciprocal axes of the conventional cell."], "caution": "The crystal's structure or ground state is in some doubt; see the notes after the results.", "structure": {"cell": {"a": 7.481, "b": 10.343, "c": 18.463}, "sites": [["As", "8d", 0.1215, 0.1419, 0.202], ["As", "8d", 0.1283, 0.3723, 0.7936], ["As", "8d", 0.13, 0.0904, 0.9069], ["As", "8d", 0.1363, 0.393, 0.0338], ["S", "8d", 0.1124, 0.3903, 0.5431], ["S", "8d", 0.1161, 0.0672, 0.666], ["S", "8d", 0.1339, 0.1153, 0.4487], ["S", "8d", 0.1354, 0.4175, 0.3257]], "relaxed_in": "r²SCAN+rVV10", "starting_structure": "a calculated one from the Open Quantum Materials Database"}, "values": {"electron_mass_mₑ": 0.36, "electron_masses_by_direction_mₑ": {"along b": 0.15, "along c": 1.3, "along a": 1.3}, "electron_mass_within_layers_mₑ": 1.3, "electron_density_of_states_mass_mₑ": 0.58, "effective_density_of_conduction_states_at_300_K_per_cm3": 1.1e+19, "conduction_bottom_at": "Γ", "distance_to_the_next_conduction_band_eV": 0.0, "hole_mass_mₑ": 0.92, "hole_masses_by_direction_mₑ": {"along b": 0.58, "along c": 1.2, "along a": 1.4}, "hole_mass_within_layers_mₑ": 1.3, "hole_density_of_states_mass_mₑ": 1.4, "effective_density_of_valence_states_at_300_K_per_cm3": 4.1e+19, "valence_top_at": "near k = (0.13, 0, 0)", "distance_to_the_next_valence_band_eV": 0.0}, "ground_state": {"method": "r²SCAN+rVV10", "program": "dft", "energy_above_hull_meV_per_atom": 24, "magnetic_order": "none"}, "notes_on_the_results": {"notes": ["The remaining notes are on the crystal's structure and ground state.", "The crystal lies 24 meV per atom above another structure of this formula, a measured one (COD 4102905) in space group P2_1/c, made of separate As₄S₄ molecules.", "At its size, the gap in r²SCAN+rVV10 is typically 20 to 40% too narrow, by our tests, and can be under half the real one."]}, "run_times": {"this_property": ["r²SCAN+rVV10 single point with band energies, 6 runs (64 atoms, 24 k-points): from 45 s (bands at 15 k-points) to 7.7 min (bands at 320 k-points) on 16 vCPUs (AMD EPYC), summing to 26 min.", "BoltzTraP2, band interpolation and Boltzmann transport (64 atoms, 8 bands, 514 irreducible k-points): 7 s on 4 vCPUs (Intel Xeon).", "Together these used 7.0 vCPU-hours."]}}